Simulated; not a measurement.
{"material": "amorphous SiO₂/largely crystalline HfO₂ with an oxide layer of 50% Lu and 50% Ti", "family": "dipole layers between amorphous silica and largely crystalline hafnia", "design": {"dopant": "Lu", "codopant": "Ti", "share": 50}, "added_cations_1e14_per_cm2": {"Lu": 3.63, "Ti": 3.63}, "method": "Learned potentials made this structure. NEP89 quenched the two films, and PET-MAD relaxed them, and then, with every mass set to 25 u, melted the middle of the stack at 5000 K, held it at 3200 K for 4.5 ps, cooled it to 1400 K in 9 ps and then to 100 K, and relaxed it. r²SCAN at 500 eV (PAW, Γ point, dipole correction) then relaxed it for up to 12 steps, towards 0.12 eV/Å. Atoms tagged 0 stayed where the potentials put them, and those tagged 2 moved as one body. The undoped stacks' and crystalline oxides' values were calculated beforehand in the DFT code, with the same PAW files. A threshold shift is the vacuum step of a blank, which is the same stack with a layer of HfO₂, less this stack's.", "check_against_measurements": "This method missed its check: for six elements, differences between mean shifts were 0.32 V off, where 0.25 was allowed and predicting no change gives 0.44. That supports a large change's direction, and not its size. The other quantities are unchecked. No measured shift was compared for Lu. Measured with Ti alone, in other stacks: about +0.25 V for 1 nm of its oxide (Maeng et al., Applied Physics Letters 96, 082905, 2010).", "limits": "There is no silicon channel, gate metal or fixed charge, and the layer was put at the interface by hand. The potentials have no explicit long-range electrostatics. PET-MAD's energies favour large dipoles more than r²SCAN's do, so it probably exaggerates differences between layers. The slab's free faces can set its gap. The melt's height is fixed by an assumed volume for each oxide, which the added thickness mostly repeats.", "note": "This is one small glass. Its step scatters from glass to glass by 0.6 to 1.2 V, depending on the layer, so only the mean of many is a prediction. A state's shares are as the DFT code divides it among the atoms, and another division would give other shares.", "zero_of_the_shifts": "The blank only adds HfO₂ to HfO₂, which should shift nothing, yet its vacuum step lies 0.26 ± 0.05 V from that of the stack with no layer, for an unknown cause. So the zero of these shifts is unsure by about that much, and those from the blank were mostly more negative than the measured ones. This layer's mean shift is negative from the blank and positive from the stack with no layer, so the calculation doesn't show which way it moves a threshold.", "threshold_shift_of_all_cells_V": {"mean": -0.128, "standard_error": 0.069, "cells": 127, "mean_from_the_stack_with_no_layer": 0.135}, "r2SCAN": {"vacuum_step_hafnia_less_silica_eV": -1.26, "slab_gap_eV": 3.138, "highest_filled_state_shares": {"O": 0.92, "Si": 0.0, "Hf": 0.03, "Ti": 0.01, "Lu": 0.04}, "lowest_empty_state_shares": {"O": 0.24, "Si": 0.0, "Hf": 0.05, "Ti": 0.71, "Lu": 0.0}, "threshold_shift_V": -0.668, "largest_force_left_eV_per_angstrom": 0.713, "dopants": {"Lu": {"effective_coordination_number": 4.83, "oxygen_bond_angstrom": 2.187, "share_of_its_oxygens_on_Si": 0.33, "share_of_its_oxygens_on_Hf": 0.56}, "Ti": {"effective_coordination_number": 5.26, "oxygen_bond_angstrom": 1.937, "share_of_its_oxygens_on_Si": 0.2, "share_of_its_oxygens_on_Hf": 0.75}}, "Si_O_Si_bridges": 43, "oxygens_on_one_Si": 10, "O_O_bonds": 0}, "structure_from_the_learned_potentials": {"cell_angstrom": [10.5, 10.5, 29.0], "elements": "O O O O Si O O Si Si Si O O Si O O O O Si Si O O O O O Si Si O Si O O O O O Si Si Si O Si Si Si Si O O O O O O Si O O O O O O O O O O Si Si Si O O Si O O Si O O O Si O O O O O Hf O O Hf O O O O Hf O O O O O O O Hf O Hf O Hf O O Hf O O Hf Hf Hf Hf O Hf Hf O O Hf O O Hf O O O O O O Hf Hf O Hf O O O O O Hf Hf Hf O O Hf O Hf O O Hf O O O Ti Ti O O Lu Ti O O O O O Ti O O O O Lu Lu O Lu O O", "tags": "1011010000011000100100010110010101111111100011011001010111101110100100012111122221221221111122111222111211122112121221212111211212122222122112221111111111111111111111", "positions_angstrom": [[2.065, 6.242, 10.658], [8.428, 9.501, 7.556], [1.303, 2.562, 9.697], [9.482, 4.907, 12.893], [6.46, 1.243, 6.08], [7.997, 6.668, 11.836], [7.334, 5.438, 5.797], [0.918, 10.482, 6.594], [5.293, 10.36, 8.325], [8.407, 6.592, 6.255], [3.147, 2.494, 6.163], [3.143, 9.735, 18.032], [7.652, 8.306, 11.513], [2.041, 4.934, 6.133], [6.105, 4.55, 8.047], [6.341, 0.931, 7.672], [5.134, 10.234, 9.931], [0.314, 2.493, 8.407], [7.405, 8.448, 8.252], [1.77, 9.922, 10.314], [0.814, 1.424, 7.317], [8.409, 8.034, 5.425], [5.873, 8.886, 7.863], [4.577, 5.315, 10.114], [0.693, 5.272, 7.001], [4.779, 9.154, 11.118], [3.688, 9.822, 12.121], [3.574, 0.929, 6.208], [9.287, 2.164, 8.8], [5.519, 2.907, 9.936], [3.861, 0.274, 7.684], [4.118, 7.814, 10.509], [2.281, 0.068, 5.696], [0.518, 9.451, 9.404], [0.47, 4.299, 13.431], [8.809, 5.311, 11.378], [6.093, 3.192, 12.492], [0.75, 6.468, 9.774], [9.084, 1.33, 10.204], [4.87, 1.656, 15.643], [2.119, 10.22, 11.897], [7.872, 6.982, 7.748], [10.147, 10.115, 5.646], [5.003, 0.852, 5.41], [6.118, 8.702, 11.929], [0.131, 7.955, 9.85], [0.218, 3.897, 7.666], [6.728, 2.932, 11.061], [2.06, 1.365, 12.002], [9.927, 5.966, 6.23], [1.153, 6.205, 8.229], [4.844, 3.246, 15.386], [7.592, 0.254, 5.42], [1.134, 9.534, 12.949], [3.555, 4.084, 8.174], [7.571, 1.536, 10.74], [3.938, 5.942, 12.515], [7.835, 4.161, 10.829], [1.064, 2.412, 11.303], [6.264, 4.364, 6.415], [3.664, 6.325, 10.997], [9.739, 10.385, 9.827], [10.022, 5.537, 10.34], [4.898, 4.13, 9.087], [10.01, 1.921, 11.431], [6.743, 2.852, 5.965], [3.355, 4.049, 6.548], [1.229, 3.836, 12.07], [0.94, 9.397, 7.798], [4.732, 4.597, 5.86], [8.635, 9.6, 5.947], [7.64, 8.462, 9.875], [4.459, 9.552, 21.774], [4.181, 8.463, 16.107], [3.307, 1.114, 15.749], [5.717, 1.162, 19.733], [6.86, 10.14, 16.184], [7.228, 0.805, 23.534], [1.93, 9.55, 21.568], [0.688, 2.552, 23.157], [7.228, 7.808, 23.546], [0.492, 2.97, 14.372], [7.228, 4.3, 23.54], [4.785, 4.306, 23.583], [2.341, 9.602, 16.122], [4.784, 7.8, 23.585], [4.463, 2.554, 21.769], [5.639, 1.472, 17.114], [8.306, 0.72, 19.75], [8.319, 4.348, 19.932], [0.572, 4.186, 19.223], [3.173, 6.165, 17.932], [5.933, 2.552, 23.163], [9.706, 9.551, 21.777], [9.576, 4.418, 17.659], [6.021, 4.251, 18.804], [7.149, 2.674, 19.441], [4.786, 0.804, 23.585], [7.179, 6.06, 21.585], [5.932, 9.552, 23.166], [6.826, 8.354, 15.38], [3.099, 7.886, 19.9], [9.576, 0.735, 17.921], [0.683, 6.052, 23.159], [1.843, 2.587, 19.432], [1.638, 9.567, 19.477], [0.617, 9.682, 17.512], [3.345, 7.802, 22.054], [5.927, 6.053, 23.166], [3.001, 4.322, 19.943], [9.154, 4.731, 15.798], [8.592, 7.804, 22.068], [5.848, 7.654, 19.616], [7.178, 9.554, 21.581], [7.163, 6.063, 19.374], [4.462, 6.054, 21.766], [10.04, 4.306, 23.588], [8.536, 9.33, 17.929], [1.981, 7.805, 23.532], [5.776, 9.621, 18.018], [9.708, 6.056, 21.773], [1.747, 5.939, 19.366], [7.221, 9.364, 19.503], [3.062, 0.747, 19.975], [3.348, 4.303, 22.051], [6.412, 5.891, 14.496], [2.264, 3.978, 16.231], [1.935, 2.555, 21.568], [8.311, 7.76, 20.026], [1.981, 4.299, 23.525], [4.376, 7.906, 18.264], [3.35, 0.802, 22.052], [8.596, 4.304, 22.066], [10.041, 0.804, 23.586], [9.71, 2.556, 21.774], [0.686, 9.55, 23.158], [0.629, 5.883, 17.376], [8.598, 0.803, 22.063], [1.981, 0.8, 23.522], [3.458, 2.422, 18.173], [10.166, 7.773, 17.31], [1.932, 6.059, 21.572], [10.039, 7.8, 23.59], [7.183, 2.558, 21.579], [5.446, 7.113, 15.591], [1.48, 2.205, 15.704], [3.865, 5.848, 15.379], [5.769, 0.609, 14.812], [4.329, 4.348, 17.339], [2.056, 5.818, 15.83], [8.622, 6.22, 17.972], [0.542, 0.843, 19.463], [0.521, 2.235, 17.26], [1.013, 0.399, 15.262], [1.572, 7.769, 16.068], [4.453, 0.84, 18.567], [1.121, 5.535, 14.254], [8.643, 9.079, 12.509], [5.717, 6.514, 17.297], [8.692, 0.362, 15.917], [9.873, 9.705, 14.122], [8.511, 6.229, 14.537], [9.545, 7.929, 15.365], [5.013, 4.572, 13.635], [8.521, 2.576, 17.949], [0.635, 7.759, 19.239]]}, "structure_after_r2SCAN": {"cell_angstrom": [10.5, 10.5, 29.0], "elements": "O O O O Si O O Si Si Si O O Si O O O O Si Si O O O O O Si Si O Si O O O O O Si Si Si O Si Si Si Si O O O O O O Si O O O O O O O O O O Si Si Si O O Si O O Si O O O Si O O O O O Hf O O Hf O O O O Hf O O O O O O O Hf O Hf O Hf O O Hf O O Hf Hf Hf Hf O Hf Hf O O Hf O O Hf O O O O O O Hf Hf O Hf O O O O O Hf Hf Hf O O Hf O Hf O O Hf O O O Ti Ti O O Lu Ti O O O O O Ti O O O O Lu Lu O Lu O O", "tags": "1011010000011000100100010110010101111111100011011001010111101110100100012111122221221221111122111222111211122112121221212111211212122222122112221111111111111111111111", "positions_angstrom": [[2.044, 6.315, 10.63], [8.428, 9.501, 7.556], [1.333, 2.505, 9.667], [9.233, 4.611, 12.644], [6.46, 1.243, 6.08], [7.939, 6.568, 11.705], [7.334, 5.438, 5.797], [0.918, 10.482, 6.594], [5.293, 10.36, 8.325], [8.407, 6.592, 6.255], [3.147, 2.494, 6.163], [2.532, 9.643, 17.272], [7.636, 8.22, 11.431], [2.041, 4.934, 6.133], [6.105, 4.55, 8.047], [6.341, 0.931, 7.672], [5.194, 10.282, 9.931], [0.314, 2.493, 8.407], [7.405, 8.448, 8.252], [1.68, 9.78, 10.409], [0.814, 1.424, 7.317], [8.409, 8.034, 5.425], [5.873, 8.886, 7.863], [4.518, 5.218, 10.231], [0.693, 5.272, 7.001], [4.827, 9.117, 11.013], [3.748, 9.738, 12.048], [3.574, 0.929, 6.208], [9.287, 2.164, 8.8], [5.46, 2.832, 9.839], [3.861, 0.274, 7.684], [4.155, 7.863, 10.207], [2.281, 0.068, 5.696], [0.475, 9.399, 9.387], [0.226, 4.169, 13.259], [8.712, 5.199, 11.192], [6.063, 3.042, 12.36], [0.708, 6.449, 9.751], [9.089, 1.284, 10.162], [4.56, 1.634, 15.154], [2.205, 10.18, 11.89], [7.872, 6.982, 7.748], [10.147, 10.115, 5.646], [5.003, 0.852, 5.41], [6.104, 8.578, 11.857], [0.038, 7.91, 9.805], [0.218, 3.897, 7.666], [6.693, 2.835, 10.925], [2.103, 1.312, 11.954], [9.927, 5.966, 6.23], [1.153, 6.205, 8.229], [4.319, 3.192, 14.842], [7.592, 0.254, 5.42], [1.42, 9.532, 13.156], [3.555, 4.084, 8.174], [7.57, 1.467, 10.671], [3.978, 6.375, 12.442], [7.7, 4.123, 10.574], [1.078, 2.351, 11.262], [6.264, 4.364, 6.415], [3.651, 6.463, 10.887], [9.722, 10.355, 9.759], [9.99, 5.47, 10.25], [4.898, 4.13, 9.087], [10.034, 1.835, 11.39], [6.743, 2.852, 5.965], [3.355, 4.049, 6.548], [1.206, 3.799, 11.981], [0.94, 9.397, 7.798], [4.732, 4.597, 5.86], [8.635, 9.6, 5.947], [7.64, 8.448, 9.836], [3.894, 9.468, 21.072], [3.837, 8.349, 15.319], [3.054, 0.942, 15.094], [5.146, 0.83, 19.104], [6.486, 9.855, 15.564], [6.663, 0.722, 22.832], [1.365, 9.466, 20.866], [0.123, 2.468, 22.454], [6.662, 7.724, 22.844], [0.34, 2.801, 14.119], [6.662, 4.217, 22.838], [4.219, 4.222, 22.881], [2.169, 9.451, 15.094], [4.219, 7.716, 22.883], [3.898, 2.47, 21.067], [5.152, 1.674, 16.725], [7.756, 0.641, 19.147], [7.735, 4.255, 19.175], [-0.016, 4.17, 18.82], [2.662, 6.11, 17.321], [5.368, 2.469, 22.461], [9.141, 9.468, 21.075], [9.046, 4.198, 17.238], [5.367, 4.183, 18.291], [6.448, 2.529, 18.728], [4.221, 0.721, 22.883], [6.614, 5.977, 20.883], [5.366, 9.468, 22.464], [6.454, 8.108, 14.724], [2.551, 7.846, 19.208], [9.015, 0.647, 17.426], [0.117, 5.969, 22.457], [1.184, 2.483, 18.77], [1.056, 9.465, 18.779], [-0.301, 9.495, 17.226], [2.78, 7.718, 21.352], [5.362, 5.969, 22.464], [2.517, 4.17, 19.16], [8.83, 4.41, 15.331], [8.027, 7.72, 21.366], [5.217, 7.657, 18.974], [6.612, 9.47, 20.879], [6.55, 6.024, 18.671], [3.896, 5.97, 21.064], [9.475, 4.222, 22.885], [7.64, 9.387, 17.249], [1.416, 7.722, 22.83], [5.065, 9.598, 17.248], [9.143, 5.972, 21.071], [1.208, 5.851, 18.752], [6.446, 9.377, 18.862], [2.517, 0.662, 19.272], [2.782, 4.22, 21.349], [6.098, 5.562, 14.161], [1.728, 4.026, 15.92], [1.369, 2.471, 20.866], [7.703, 7.748, 19.271], [1.416, 4.216, 22.823], [3.79, 7.846, 17.581], [2.784, 0.719, 21.349], [8.03, 4.221, 21.364], [9.476, 0.72, 22.884], [9.145, 2.472, 21.071], [0.121, 9.466, 22.456], [0.08, 5.826, 16.913], [8.033, 0.72, 21.361], [1.416, 0.716, 22.82], [2.599, 2.143, 17.286], [9.505, 7.605, 17.003], [1.366, 5.975, 20.87], [9.474, 7.717, 22.888], [6.618, 2.474, 20.877], [5.039, 6.878, 14.976], [1.263, 2.159, 15.586], [3.446, 5.686, 14.93], [5.52, 0.639, 14.364], [3.725, 4.193, 16.855], [1.649, 5.893, 15.476], [8.009, 6.108, 17.263], [-0.025, 0.779, 18.948], [-0.094, 2.353, 16.952], [0.623, 0.394, 15.26], [1.185, 7.786, 15.704], [3.829, 0.648, 17.849], [0.693, 5.555, 13.934], [8.657, 9.022, 12.331], [5.248, 6.472, 16.764], [8.279, 0.212, 15.276], [9.602, 9.671, 14.08], [8.17, 6.0, 14.259], [9.147, 7.785, 15.009], [4.673, 4.444, 13.136], [7.857, 2.448, 17.308], [0.083, 7.594, 18.815]]}, "run_times": ["melt and quench of 2 cells with the learned potential PET-MAD, 64 runs (166 atoms): 2,174 to 5,168 s each on 4 vCPUs (AMD EPYC, Intel Xeon).", "r²SCAN relaxation, 128 runs (166 atoms): 127 to 1,199 s each on 16 vCPUs (AMD EPYC, Intel Xeon).", "HSE06 single point, 3 runs (166 atoms): 508 to 997 s each on 16 vCPUs (AMD EPYC, Intel Xeon)."]}